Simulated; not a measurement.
{"series": "CH2CH* → C2H2* + H*, on the clean faces of conductors", "what_changes": "the face", "about": "These values are gathered from the members' own records, and the series may have further members that aren't given here. A pair of members is compared in the methods that have both. The methods disagree on it if two put it in opposite orders, each by more than any stated margin, and it's otherwise too close to tell if one is within that margin. Signs are counted likewise. A percentage is null where the mean size is within the margin. Agreement between methods doesn't show that they're right.", "quantities": [{"quantity": "the reaction's energy, in eV", "methods_and_checks": ["Plane-wave PAW DFT. rev-vdW-DF2 made the structures and vibrations, from starts that learned potentials proposed, and r²SCAN+rVV10, optB88-vdW and RPBE are single points on those structures. optB88-vdW is close kin to rev-vdW-DF2, so their agreement shows little, and RPBE has no dispersion, so it binds large fragments too weakly. A star marks what is adsorbed. Each fragment is alone in its cell on a clean face, where a film that grows is crowded and rough. Energies are electronic, with no zero-point energy unless they say so. Against 9 binding energies of H, O and small molecules on Ru, Rh and Ir, derived from measurements, the mean absolute error was 0.33 eV (29% of the mean size) in rev-vdW-DF2, 0.49 (43%) in r²SCAN+rVV10, 0.33 (29%) in optB88-vdW and 0.29 (25%) in RPBE. In rev-vdW-DF2, all of them were too strong. RPBE's error is mostly that of NH₃ and two alkanes, which it binds too weakly or not at all. In rev-vdW-DF2, 7 differences between them of over 0.2 eV (0.61 on average) were 25% off, and 100% had the right sign. So rev-vdW-DF2 missed our pass mark (0.2 eV and 25%, with differences under 50% off and 85% right in sign). Trends between faces are barely tested. No measured case had a halogen, a precursor or a large ligand, or was on Mo or a compound."], "members": [{"member": "Al₃Sc(111)", "rev-vdW-DF2": -0.28, "r²SCAN+rVV10": -0.3, "optB88-vdW": -0.32, "RPBE": -0.27}, {"member": "Al₃Ta(110)", "rev-vdW-DF2": 0.57, "r²SCAN+rVV10": 0.63, "optB88-vdW": 0.59, "RPBE": 0.79}, {"member": "Al₃Ti(110)", "rev-vdW-DF2": -0.06, "r²SCAN+rVV10": -0.04, "optB88-vdW": -0.04, "RPBE": 0.14}, {"member": "C49-TiSi₂(021)", "rev-vdW-DF2": 0.15, "r²SCAN+rVV10": 0.08, "optB88-vdW": 0.19, "RPBE": 0.23}, {"member": "C54-TiSi₂(111)", "rev-vdW-DF2": 0.01, "r²SCAN+rVV10": 0.05, "optB88-vdW": -0.02, "RPBE": 0.06}, {"member": "C54-TiSi₂(131)", "rev-vdW-DF2": 0.13, "r²SCAN+rVV10": 0.15, "optB88-vdW": 0.13, "RPBE": 0.15}, {"member": "Co(0001)", "rev-vdW-DF2": -0.77, "r²SCAN+rVV10": -0.94, "optB88-vdW": -0.68, "RPBE": -0.64}, {"member": "CoAl(110)", "rev-vdW-DF2": -0.78, "r²SCAN+rVV10": -0.98, "optB88-vdW": -0.72, "RPBE": -0.63}, {"member": "CoSi(100)", "rev-vdW-DF2": 0.82, "r²SCAN+rVV10": 0.84, "optB88-vdW": 0.91, "RPBE": 0.97}, {"member": "CoSi₂(110)", "rev-vdW-DF2": 0.11, "r²SCAN+rVV10": -0.11, "optB88-vdW": 0.18, "RPBE": 0.22}, {"member": "CoSi₂(111)", "rev-vdW-DF2": -0.07, "r²SCAN+rVV10": -0.16, "optB88-vdW": -0.06, "RPBE": -0.03}, {"member": "CsCl-type RuSi(110)", "rev-vdW-DF2": 0.51, "r²SCAN+rVV10": 0.51, "optB88-vdW": 0.5, "RPBE": 0.54}, {"member": "Cu(111)", "rev-vdW-DF2": 0.03, "r²SCAN+rVV10": -0.16, "optB88-vdW": 0.13, "RPBE": 0.15}, {"member": "D0₂₃-ZrAl₃(110)", "rev-vdW-DF2": -0.18, "r²SCAN+rVV10": -0.27, "optB88-vdW": -0.15, "RPBE": 0.09}, {"member": "HfN(100)", "rev-vdW-DF2": 0.36, "r²SCAN+rVV10": 0.08, "optB88-vdW": 0.19, "RPBE": 0.15}, {"member": "HfSi(210)", "rev-vdW-DF2": 0.24, "r²SCAN+rVV10": 0.26, "optB88-vdW": 0.31, "RPBE": 0.44}, {"member": "Ir(100)", "rev-vdW-DF2": -0.76, "r²SCAN+rVV10": -0.83, "optB88-vdW": -0.77, "RPBE": -0.74}, {"member": "Ir(111)", "rev-vdW-DF2": -0.35, "r²SCAN+rVV10": -0.48, "optB88-vdW": -0.29, "RPBE": -0.29}, {"member": "Ir(211)", "rev-vdW-DF2": -0.43, "r²SCAN+rVV10": -0.59, "optB88-vdW": -0.27, "RPBE": -0.08}, {"member": "IrAl(110)", "rev-vdW-DF2": -0.55, "r²SCAN+rVV10": -0.69, "optB88-vdW": -0.53, "RPBE": -0.45}, {"member": "IrSi(011)", "rev-vdW-DF2": 0.19, "r²SCAN+rVV10": 0.09, "optB88-vdW": 0.23, "RPBE": 0.33}, {"member": "MnP-type RhSi(011)", "rev-vdW-DF2": 0.05, "r²SCAN+rVV10": -0.02, "optB88-vdW": 0.1, "RPBE": 0.26}, {"member": "Mo(110)", "rev-vdW-DF2": -1.13, "r²SCAN+rVV10": -1.24, "optB88-vdW": -1.1, "RPBE": -1.1}, {"member": "Mo(111)", "rev-vdW-DF2": -0.82, "r²SCAN+rVV10": -0.92, "optB88-vdW": -0.65, "RPBE": -0.54}, {"member": "Mo(321)", "rev-vdW-DF2": -0.92, "r²SCAN+rVV10": -1.03, "optB88-vdW": -0.97, "RPBE": -1.12}, {"member": "Mo₃Si(110)", "rev-vdW-DF2": 0.33, "r²SCAN+rVV10": 0.33, "optB88-vdW": 0.43, "RPBE": 0.45}, {"member": "Mo₅Si₃(110)", "rev-vdW-DF2": -0.37, "r²SCAN+rVV10": -0.49, "optB88-vdW": -0.34, "RPBE": -0.31}, {"member": "NbSi₂(10-12)", "rev-vdW-DF2": -0.1, "r²SCAN+rVV10": -0.14, "optB88-vdW": -0.12, "RPBE": -0.02}, {"member": "Ni(111)", "rev-vdW-DF2": -0.68, "r²SCAN+rVV10": -0.66, "optB88-vdW": -0.59, "RPBE": -0.53}, {"member": "NiAl(100)", "rev-vdW-DF2": -0.32, "r²SCAN+rVV10": -0.2, "optB88-vdW": -0.4, "RPBE": -0.27}, {"member": "NiAl(110)", "rev-vdW-DF2": -0.33, "r²SCAN+rVV10": -0.47, "optB88-vdW": -0.28, "RPBE": -0.27}, {"member": "NiSi(010)", "rev-vdW-DF2": -0.05, "r²SCAN+rVV10": -0.13, "optB88-vdW": -0.07, "RPBE": -0.04}, {"member": "NiSi(111)", "rev-vdW-DF2": 0.23, "r²SCAN+rVV10": 0.15, "optB88-vdW": 0.24, "RPBE": 0.23}, {"member": "NiSi₂(111)", "rev-vdW-DF2": 0.37, "r²SCAN+rVV10": 0.29, "optB88-vdW": 0.42, "RPBE": 0.61}, {"member": "Ni₂Al₃(10-11)", "rev-vdW-DF2": -0.34, "r²SCAN+rVV10": -0.28, "optB88-vdW": -0.43, "RPBE": -0.31}, {"member": "Pt(111)", "rev-vdW-DF2": -0.02, "r²SCAN+rVV10": -0.15, "optB88-vdW": 0.09, "RPBE": 0.11}, {"member": "PtSi(011)", "rev-vdW-DF2": -0.04, "r²SCAN+rVV10": -0.2, "optB88-vdW": 0.0, "RPBE": 0.0}, {"member": "Rh(100)", "rev-vdW-DF2": -0.6, "r²SCAN+rVV10": -0.66, "optB88-vdW": -0.59, "RPBE": -0.56}, {"member": "Rh(111)", "rev-vdW-DF2": -0.42, "r²SCAN+rVV10": -0.46, "optB88-vdW": -0.37, "RPBE": -0.35}, {"member": "Rh(211)", "rev-vdW-DF2": -0.49, "r²SCAN+rVV10": -0.64, "optB88-vdW": -0.36, "RPBE": -0.11}, {"member": "RhAl(110)", "rev-vdW-DF2": -0.38, "r²SCAN+rVV10": -0.52, "optB88-vdW": -0.34, "RPBE": -0.27}, {"member": "Ru(0001)", "rev-vdW-DF2": -0.55, "r²SCAN+rVV10": -0.59, "optB88-vdW": -0.45, "RPBE": -0.44}, {"member": "Ru(10-11)", "rev-vdW-DF2": -0.68, "r²SCAN+rVV10": -0.77, "optB88-vdW": -0.56, "RPBE": -0.54}, {"member": "Ru(10-15)", "rev-vdW-DF2": -0.61, "r²SCAN+rVV10": -0.67, "optB88-vdW": -0.6, "RPBE": -0.6}, {"member": "RuAl(100)", "rev-vdW-DF2": 0.38, "r²SCAN+rVV10": 0.63, "optB88-vdW": 0.29, "RPBE": 0.41}, {"member": "RuAl(110)", "rev-vdW-DF2": -0.78, "r²SCAN+rVV10": -0.97, "optB88-vdW": -0.71, "RPBE": -0.62}, {"member": "ScSi(010)", "rev-vdW-DF2": 0.09, "r²SCAN+rVV10": 0.13, "optB88-vdW": 0.15, "RPBE": 0.36}, {"member": "TaSi₂(10-12)", "rev-vdW-DF2": -0.04, "r²SCAN+rVV10": 0.0, "optB88-vdW": -0.08, "RPBE": 0.09}, {"member": "TiN(100)", "rev-vdW-DF2": 1.36, "r²SCAN+rVV10": 1.35, "optB88-vdW": 1.41, "RPBE": 1.73}, {"member": "TiSi(210)", "rev-vdW-DF2": 0.01, "r²SCAN+rVV10": 0.0, "optB88-vdW": 0.08, "RPBE": 0.19}, {"member": "Ti₅Si₃(0001)", "note": "CH2CH* has no spin in r²SCAN+rVV10, which would make the slab a stronger magnet. Its energy includes rev-vdW-DF2's change with spin less the clean slab's, of 0.00 eV. CH2CH* had the program's warning on its electronic state: unconfirmed state. C2H2* has no spin in r²SCAN+rVV10, which would make the slab a stronger magnet. Its energy includes rev-vdW-DF2's change with spin less the clean slab's, of -0.01 eV. C2H2* had the program's warning on its electronic state: unconfirmed state. H* has no spin in r²SCAN+rVV10, which would make the slab a stronger magnet. Its energy includes rev-vdW-DF2's change with spin less the clean slab's, of -0.03 eV. H* had the program's warning on its electronic state: changed order, unconfirmed state.", "rev-vdW-DF2": -1.89, "r²SCAN+rVV10": -2.01, "optB88-vdW": -1.9, "RPBE": -1.84}, {"member": "W(110)", "rev-vdW-DF2": -1.31, "r²SCAN+rVV10": -1.52, "optB88-vdW": -1.26, "RPBE": -1.32}, {"member": "ZrSi₂(021)", "rev-vdW-DF2": 0.07, "r²SCAN+rVV10": -0.02, "optB88-vdW": 0.11, "RPBE": 0.15}, {"member": "hexagonal MoSi₂(10-11)", "rev-vdW-DF2": -0.17, "r²SCAN+rVV10": -0.26, "optB88-vdW": -0.17, "RPBE": -0.13}, {"member": "tetragonal MoSi₂(110)", "rev-vdW-DF2": -0.4, "r²SCAN+rVV10": -0.46, "optB88-vdW": -0.38, "RPBE": -0.26}, {"member": "tetragonal MoSi₂(112)", "rev-vdW-DF2": -0.09, "r²SCAN+rVV10": -0.23, "optB88-vdW": -0.01, "RPBE": 0.24}, {"member": "tetragonal WSi₂(112)", "rev-vdW-DF2": 0.01, "r²SCAN+rVV10": -0.13, "optB88-vdW": 0.04, "RPBE": 0.1}, {"member": "β-Mo₂N(001)", "rev-vdW-DF2": -0.04, "r²SCAN+rVV10": 0.01, "optB88-vdW": 0.0, "RPBE": 0.02}, {"member": "γ-TiAl(110)", "rev-vdW-DF2": -0.62, "r²SCAN+rVV10": -0.69, "optB88-vdW": -0.61, "RPBE": -0.41}, {"member": "δ-Ni₂Si(100)", "rev-vdW-DF2": 0.38, "r²SCAN+rVV10": 0.32, "optB88-vdW": 0.48, "RPBE": 0.47}, {"member": "ε-TaN(10-11)", "rev-vdW-DF2": -0.9, "r²SCAN+rVV10": -0.91, "optB88-vdW": -0.94, "RPBE": -0.94}, {"member": "η₂-CuAl(001)", "rev-vdW-DF2": 0.24, "r²SCAN+rVV10": 0.21, "optB88-vdW": 0.16, "RPBE": 0.18}, {"member": "θ-CuAl₂(001)", "rev-vdW-DF2": 0.85, "r²SCAN+rVV10": 0.89, "optB88-vdW": 0.81, "RPBE": 0.85}, {"member": "θ-CuAl₂(101)", "rev-vdW-DF2": 0.19, "r²SCAN+rVV10": 0.14, "optB88-vdW": 0.17, "RPBE": 0.27}], "agreement": {"margin": 0.05, "all methods but RPBE": {"on_each_member's_sign": {"agree": 50, "disagree": 3, "too_close_to_tell": 11}, "on_each_pair's_order": {"agree": 1733, "disagree": 63, "too_close_to_tell": 220}}, "all methods": {"on_each_member's_sign": {"agree": 47, "disagree": 8, "too_close_to_tell": 9}, "on_each_pair's_order": {"agree": 1673, "disagree": 114, "too_close_to_tell": 229}}, "r²SCAN+rVV10 against rev-vdW-DF2": {"on_each_member's_sign": {"agree": 51, "disagree": 1, "too_close_to_tell": 12}, "on_each_pair's_order": {"agree": 1794, "disagree": 23, "too_close_to_tell": 199}, "mean_difference": -0.0658, "mean_absolute_difference_as_percent_of_the_mean_size": 21.5, "mean_absolute_difference_in_changes_between_members_as_percent_of_their_mean_size": 16.8}, "optB88-vdW against rev-vdW-DF2": {"on_each_member's_sign": {"agree": 52, "disagree": 0, "too_close_to_tell": 12}, "on_each_pair's_order": {"agree": 1810, "disagree": 8, "too_close_to_tell": 198}, "mean_difference": 0.0289, "mean_absolute_difference_as_percent_of_the_mean_size": 13.1, "mean_absolute_difference_in_changes_between_members_as_percent_of_their_mean_size": 11.7}, "RPBE against rev-vdW-DF2": {"on_each_member's_sign": {"agree": 49, "disagree": 3, "too_close_to_tell": 12}, "on_each_pair's_order": {"agree": 1756, "disagree": 48, "too_close_to_tell": 212}, "mean_difference": 0.103, "mean_absolute_difference_as_percent_of_the_mean_size": 28.3, "mean_absolute_difference_in_changes_between_members_as_percent_of_their_mean_size": 20.7}}}, {"quantity": "the barrier, as the rise from the reactants to the highest of them, the top and the products, in eV", "methods_and_checks": ["Plane-wave PAW DFT. rev-vdW-DF2 made the structures and vibrations, from starts that learned potentials proposed, and r²SCAN+rVV10, optB88-vdW and RPBE are single points on those structures. optB88-vdW is close kin to rev-vdW-DF2, so their agreement shows little, and RPBE has no dispersion, so it binds large fragments too weakly. A star marks what is adsorbed. Each fragment is alone in its cell on a clean face, where a film that grows is crowded and rough. Energies are electronic, with no zero-point energy unless they say so. Against 15 barriers of small molecules on Ru, Rh, Ir and NiAl, derived from measurements (three are those of functionals that match molecular beams, one of them RPBE), the mean absolute error was 0.41 eV (46% of the mean size) in rev-vdW-DF2, 0.50 (55%) in r²SCAN+rVV10, 0.35 (39%) in optB88-vdW and 0.16 (18%) in RPBE. On average rev-vdW-DF2 put the 7 from the gas 0.56 eV (77%) too low, the 5 splittings on the surface 0.29 eV (31%) too low and the 3 recombinations 0.28 eV (22%) too high. In rev-vdW-DF2, 29 differences between them of over 0.2 eV (0.87 on average) were 58% off, and 86% had the right sign. So rev-vdW-DF2 missed our pass mark (0.2 eV and 25%, with differences under 50% off and 85% right in sign). RPBE met it. Trends between faces are barely tested. No measured case had a halogen, a precursor or a large ligand, or was on Mo or a silicide."], "members": [{"member": "Al₃Sc(111)", "rev-vdW-DF2": 0.45, "r²SCAN+rVV10": 0.48, "optB88-vdW": 0.46, "RPBE": 0.46}, {"member": "Al₃Ta(110)", "rev-vdW-DF2": 0.97, "r²SCAN+rVV10": 1.02, "optB88-vdW": 1.05, "RPBE": 1.24}, {"member": "Al₃Ti(110)", "rev-vdW-DF2": 0.61, "r²SCAN+rVV10": 0.69, "optB88-vdW": 0.66, "RPBE": 0.76}, {"member": "C49-TiSi₂(021)", "rev-vdW-DF2": 0.74, "r²SCAN+rVV10": 0.78, "optB88-vdW": 0.84, "RPBE": 0.9}, {"member": "C54-TiSi₂(111)", "rev-vdW-DF2": 0.66, "r²SCAN+rVV10": 0.73, "optB88-vdW": 0.68, "RPBE": 0.73}, {"member": "C54-TiSi₂(131)", "rev-vdW-DF2": 0.69, "r²SCAN+rVV10": 0.69, "optB88-vdW": 0.73, "RPBE": 0.8}, {"member": "Co(0001)", "rev-vdW-DF2": 0.17, "r²SCAN+rVV10": 0.04, "optB88-vdW": 0.25, "RPBE": 0.25}, {"member": "CoAl(110)", "rev-vdW-DF2": 0.49, "r²SCAN+rVV10": 0.49, "optB88-vdW": 0.52, "RPBE": 0.6}, {"member": "CoSi(100)", "r²SCAN+rVV10": 1.38, "optB88-vdW": 1.57, "RPBE": 1.59}, {"member": "CoSi₂(110)", "rev-vdW-DF2": 0.73, "r²SCAN+rVV10": 0.63, "optB88-vdW": 0.81, "RPBE": 0.8}, {"member": "CoSi₂(111)", "rev-vdW-DF2": 1.04, "r²SCAN+rVV10": 0.98, "optB88-vdW": 1.1, "RPBE": 1.07}, {"member": "CsCl-type RuSi(110)", "rev-vdW-DF2": 0.84, "r²SCAN+rVV10": 0.93, "optB88-vdW": 0.87, "RPBE": 0.85}, {"member": "Cu(111)", "rev-vdW-DF2": 0.83, "r²SCAN+rVV10": 0.72, "optB88-vdW": 0.96, "RPBE": 0.97}, {"member": "D0₂₃-ZrAl₃(110)", "rev-vdW-DF2": 0.82, "r²SCAN+rVV10": 0.95, "optB88-vdW": 0.89, "RPBE": 1.11}, {"member": "HfN(100)", "rev-vdW-DF2": 1.02, "r²SCAN+rVV10": 0.88, "optB88-vdW": 0.97, "RPBE": 1.07}, {"member": "HfSi(210)", "rev-vdW-DF2": 1.01, "r²SCAN+rVV10": 1.06, "optB88-vdW": 1.11, "RPBE": 1.15}, {"member": "Ir(100)", "rev-vdW-DF2": 0.27, "r²SCAN+rVV10": 0.22, "optB88-vdW": 0.27, "RPBE": 0.26}, {"member": "Ir(111)", "rev-vdW-DF2": 0.32, "r²SCAN+rVV10": 0.21, "optB88-vdW": 0.42, "RPBE": 0.38}, {"member": "Ir(211)", "rev-vdW-DF2": 0.6, "r²SCAN+rVV10": 0.51, "optB88-vdW": 0.73, "RPBE": 0.84}, {"member": "IrAl(110)", "rev-vdW-DF2": 0.52, "r²SCAN+rVV10": 0.51, "optB88-vdW": 0.55, "RPBE": 0.58}, {"member": "IrSi(011)", "rev-vdW-DF2": 1.05, "r²SCAN+rVV10": 1.01, "optB88-vdW": 1.18, "RPBE": 1.17}, {"member": "MnP-type RhSi(011)", "rev-vdW-DF2": 1.1, "r²SCAN+rVV10": 1.1, "optB88-vdW": 1.29, "RPBE": 1.46}, {"member": "Mo(110)", "note": "The saddle's mode hardly changes the reacting C–H distance, so it's mainly another motion, such as a turn, a slide or an approach to the slab.", "rev-vdW-DF2": 0.05, "r²SCAN+rVV10": 0.03, "optB88-vdW": 0.06, "RPBE": 0.05}, {"member": "Mo(111)", "rev-vdW-DF2": 0.2, "r²SCAN+rVV10": 0.19, "optB88-vdW": 0.41, "RPBE": 0.51}, {"member": "Mo(321)", "rev-vdW-DF2": 0.26, "r²SCAN+rVV10": 0.27, "optB88-vdW": 0.25, "RPBE": 0.1}, {"member": "Mo₃Si(110)", "rev-vdW-DF2": 0.71, "r²SCAN+rVV10": 0.77, "optB88-vdW": 0.8, "RPBE": 0.82}, {"member": "Mo₅Si₃(110)", "rev-vdW-DF2": 0.7, "r²SCAN+rVV10": 0.7, "optB88-vdW": 0.79, "RPBE": 0.83}, {"member": "NbSi₂(10-12)", "rev-vdW-DF2": 0.64, "r²SCAN+rVV10": 0.79, "optB88-vdW": 0.66, "RPBE": 0.78}, {"member": "Ni(111)", "rev-vdW-DF2": 0.25, "r²SCAN+rVV10": 0.26, "optB88-vdW": 0.34, "RPBE": 0.35}, {"member": "NiAl(100)", "rev-vdW-DF2": 0.55, "r²SCAN+rVV10": 0.6, "optB88-vdW": 0.52, "RPBE": 0.61}, {"member": "NiAl(110)", "rev-vdW-DF2": 0.55, "r²SCAN+rVV10": 0.5, "optB88-vdW": 0.6, "RPBE": 0.65}, {"member": "NiSi(010)", "rev-vdW-DF2": 0.77, "r²SCAN+rVV10": 0.81, "optB88-vdW": 0.77, "RPBE": 0.79}, {"member": "NiSi(111)", "rev-vdW-DF2": 1.3, "r²SCAN+rVV10": 1.38, "optB88-vdW": 1.38, "RPBE": 1.49}, {"member": "NiSi₂(111)", "rev-vdW-DF2": 1.38, "r²SCAN+rVV10": 1.49, "optB88-vdW": 1.45, "RPBE": 1.61}, {"member": "Ni₂Al₃(10-11)", "rev-vdW-DF2": 0.64, "r²SCAN+rVV10": 0.7, "optB88-vdW": 0.61, "RPBE": 0.66}, {"member": "Pt(111)", "rev-vdW-DF2": 0.77, "r²SCAN+rVV10": 0.69, "optB88-vdW": 0.88, "RPBE": 0.89}, {"member": "PtSi(011)", "rev-vdW-DF2": 1.46, "r²SCAN+rVV10": 1.48, "optB88-vdW": 1.58, "RPBE": 1.65}, {"member": "Rh(100)", "rev-vdW-DF2": 0.1, "r²SCAN+rVV10": 0.09, "optB88-vdW": 0.12, "RPBE": 0.12}, {"member": "Rh(111)", "rev-vdW-DF2": 0.22, "r²SCAN+rVV10": 0.21, "optB88-vdW": 0.27, "RPBE": 0.28}, {"member": "Rh(211)", "rev-vdW-DF2": 0.35, "r²SCAN+rVV10": 0.23, "optB88-vdW": 0.54, "RPBE": 0.71}, {"member": "RhAl(110)", "rev-vdW-DF2": 0.69, "r²SCAN+rVV10": 0.7, "optB88-vdW": 0.71, "RPBE": 0.8}, {"member": "Ru(0001)", "rev-vdW-DF2": 0.38, "r²SCAN+rVV10": 0.41, "optB88-vdW": 0.42, "RPBE": 0.43}, {"member": "Ru(10-11)", "rev-vdW-DF2": 0.08, "r²SCAN+rVV10": 0.1, "optB88-vdW": 0.11, "RPBE": 0.19}, {"member": "Ru(10-15)", "rev-vdW-DF2": 0.32, "r²SCAN+rVV10": 0.36, "optB88-vdW": 0.3, "RPBE": 0.32}, {"member": "RuAl(100)", "rev-vdW-DF2": 1.08, "r²SCAN+rVV10": 1.27, "optB88-vdW": 1.07, "RPBE": 1.26}, {"member": "RuAl(110)", "note": "The saddle's mode hardly changes the reacting C–H distance, so it's mainly another motion, such as a turn, a slide or an approach to the slab.", "rev-vdW-DF2": 0.42, "r²SCAN+rVV10": 0.32, "optB88-vdW": 0.47, "RPBE": 0.51}, {"member": "ScSi(010)", "rev-vdW-DF2": 1.08, "r²SCAN+rVV10": 1.19, "optB88-vdW": 1.19, "RPBE": 1.4}, {"member": "TaSi₂(10-12)", "rev-vdW-DF2": 0.63, "r²SCAN+rVV10": 0.8, "optB88-vdW": 0.63, "RPBE": 0.76}, {"member": "TiN(100)", "rev-vdW-DF2": 1.61, "r²SCAN+rVV10": 1.63, "optB88-vdW": 1.7, "RPBE": 1.85}, {"member": "TiSi(210)", "rev-vdW-DF2": 0.74, "r²SCAN+rVV10": 0.79, "optB88-vdW": 0.84, "RPBE": 0.88}, {"member": "Ti₅Si₃(0001)", "note": "On the lowest proposed path DFT found no saddle, and its start relaxed straight to the products. CH2CH* has no spin in r²SCAN+rVV10, which would make the slab a stronger magnet. Its energy includes rev-vdW-DF2's change with spin less the clean slab's, of 0.00 eV. CH2CH* had the program's warning on its electronic state: unconfirmed state. C2H2* has no spin in r²SCAN+rVV10, which would make the slab a stronger magnet. Its energy includes rev-vdW-DF2's change with spin less the clean slab's, of -0.01 eV. C2H2* had the program's warning on its electronic state: unconfirmed state. H* has no spin in r²SCAN+rVV10, which would make the slab a stronger magnet. Its energy includes rev-vdW-DF2's change with spin less the clean slab's, of -0.03 eV. H* had the program's warning on its electronic state: changed order, unconfirmed state. The top has no spin in r²SCAN+rVV10, which would make the slab a stronger magnet. Its energy includes rev-vdW-DF2's change with spin less the clean slab's, of -0.03 eV. The top had the program's warning on its electronic state: changed order, unconfirmed state.", "rev-vdW-DF2": 0.0, "r²SCAN+rVV10": 0.0, "optB88-vdW": 0.0, "RPBE": 0.0}, {"member": "W(110)", "rev-vdW-DF2": 0.09, "r²SCAN+rVV10": 0.04, "optB88-vdW": 0.13, "RPBE": 0.09}, {"member": "ZrSi₂(021)", "rev-vdW-DF2": 0.87, "r²SCAN+rVV10": 0.96, "optB88-vdW": 0.95, "RPBE": 1.01}, {"member": "hexagonal MoSi₂(10-11)", "note": "On a rigid slab the saddle has no imaginary mode, so its lowest one is left out of the rates. ", "rev-vdW-DF2": 0.81, "r²SCAN+rVV10": 0.91, "optB88-vdW": 0.84, "RPBE": 0.94}, {"member": "tetragonal MoSi₂(110)", "rev-vdW-DF2": 0.29, "r²SCAN+rVV10": 0.23, "optB88-vdW": 0.37, "RPBE": 0.41}, {"member": "tetragonal MoSi₂(112)", "note": "The top moves distant atoms of the slab by up to 0.41 Å, so its energy may include a change of the face itself.", "rev-vdW-DF2": 1.45, "r²SCAN+rVV10": 1.47, "optB88-vdW": 1.56, "RPBE": 1.77}, {"member": "tetragonal WSi₂(112)", "rev-vdW-DF2": 1.37, "r²SCAN+rVV10": 1.49, "optB88-vdW": 1.39, "RPBE": 1.51}, {"member": "β-Mo₂N(001)", "rev-vdW-DF2": 0.36, "r²SCAN+rVV10": 0.38, "optB88-vdW": 0.36, "RPBE": 0.37}, {"member": "γ-TiAl(110)", "rev-vdW-DF2": 0.37, "r²SCAN+rVV10": 0.4, "optB88-vdW": 0.39, "RPBE": 0.55}, {"member": "δ-Ni₂Si(100)", "rev-vdW-DF2": 1.03, "r²SCAN+rVV10": 1.0, "optB88-vdW": 1.14, "RPBE": 1.14}, {"member": "ε-TaN(10-11)", "rev-vdW-DF2": 0.38, "r²SCAN+rVV10": 0.44, "optB88-vdW": 0.33, "RPBE": 0.32}, {"member": "η₂-CuAl(001)", "rev-vdW-DF2": 1.02, "r²SCAN+rVV10": 1.08, "optB88-vdW": 1.01, "RPBE": 1.03}, {"member": "θ-CuAl₂(001)", "rev-vdW-DF2": 1.22, "r²SCAN+rVV10": 1.33, "optB88-vdW": 1.17, "RPBE": 1.26}, {"member": "θ-CuAl₂(101)", "rev-vdW-DF2": 1.17, "r²SCAN+rVV10": 1.2, "optB88-vdW": 1.21, "RPBE": 1.26}]}]}